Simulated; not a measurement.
{"formula": "Ti2Ni5Ir", "space_group": "Pbam", "property": "Mössbauer parameters", "of": {"nucleus": "193Ir"}, "method": {"name": "r²SCAN", "program": "dft", "known_error": "These runs use the DFT code's usual PAW data, as the ground state did."}, "notes": ["The hyperfine field rests on the calculated magnetic order, leaves out its orbital and dipolar parts, which can be as large, and isn't given as a value. It has hardly been tested at this nucleus, and may be several times off.", "Spin–orbit coupling is left out, which can move the gradients at and beside Ir. In our tests it moved some heavy elements' by next to nothing, and Bi's in Bi₂Se₃ by over half.", "The gradients are those of the magnetic state, whose order, uneven filling of the orbitals or slight distortion can give a site a gradient or an asymmetry that the structure's symmetry forbids."], "caution": "The crystal's structure or ground state is in some doubt; see the notes after the results.", "values": {"sites": {"Ir": {"isomer_shift_mm_per_s": 1.39, "quadrupole_splitting_mm_per_s": -2.45, "Vzz_1e21_V_per_m2": -15.6, "asymmetry": 0.31, "Vzz_axis": "at 87° to its shortest bond (to Ti)", "contact_hyperfine_field_T": null}}}, "structure": {"cell": {"a": 5.153, "b": 10.286, "c": 3.604}, "sites": [["Ti", "4g", 0.2499, 0.3734, 0], ["Ni", "2b", 0, 0, 0.5], ["Ni", "4g", 0.2412, 0.1286, 0], ["Ni", "4h", 0.0077, 0.752, 0.5], ["Ir", "2d", 0, 0.5, 0.5]], "relaxed_in": "r²SCAN", "starting_structure": "a calculated one from the Alexandria database"}, "ground_state": {"method": "r²SCAN", "program": "dft", "energy_above_hull_meV_per_atom": 6, "magnetic_order": "ferromagnetic", "kind_of_order_is_decided_in_this_method": false}, "notes_on_the_results": {"notes": ["The parameters are for atoms at rest. Velocities are for the γ ray of 73 keV. The splitting has the sign of eQVzz, for the ground level's tabulated quadrupole moment Q of +751 mb (Stone, IAEA, INDC(NDS)-0833, 2021).", "At Ir the calculation gives a contact hyperfine field of −8.9 T, counted as positive along the crystal's net spin moment.", "By Löwdin's projections in the DFT code, Ir's d orbitals hold 8.10 electrons, and dxy + dx²−y² − (dxz + dyz)/2 − dz² is −0.01, with z along the axis of Vzz. These counts move charge from anions to cations, so they compare only between sites with like neighbours, and to about 0.03 electron. A positive imbalance makes Vzz more positive, but uneven p orbitals, which aren't counted, often outweigh it.", "The isomer shift is against Ir metal, from the density at the nucleus by a straight line that is fitted to the measured shifts of 7 sites. So few sites make the known error itself unsure, and five of them are complex ions, which we calculated in salts of our own choice.", "The remaining notes are on the crystal's structure and ground state.", "The magnetic order is undecided, since no order with opposed spins was tried. DFT often gives a metal weak moments that the real one lacks, so this one's may not be real."]}, "run_times": {"this_property": ["r²SCAN single point with electric field gradients (16 atoms, 936 k-points, spin-polarised): 3.5 min on 16 vCPUs (Intel Xeon).", "r²SCAN single point with electric field gradients on a coarser k-mesh as a check (16 atoms, 448 k-points, spin-polarised): 49 s on 16 vCPUs (Intel Xeon).", "r²SCAN single point (16 atoms, 448 k-points, spin-polarised): 1.7 min on 16 vCPUs (AMD EPYC).", "Together these used 97 vCPU-minutes."]}}